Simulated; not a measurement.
{"formula": "ThHg2", "space_group": "P6_3/mmc", "property": "plasma frequency and Fermi velocity", "method": {"name": "r²SCAN", "program": "The DFT code and BoltzTraP2 26.3.1", "known_error": "In our tests on 28 metals, its plasma frequencies missed the measured ones by 13% in the median and were mostly too high, most of all in the magnets Fe and FeSn, at 1.7 and 2.6 times the measured."}, "notes": ["BoltzTraP2 interpolated the bands from 4878 irreducible k-points. The sums over the Fermi surface are at 300 K, without spin–orbit coupling. The plasma frequency is Drude's, unscreened. All electrons are taken to have one mean free path λ, which isn't calculated. Correlations that make electrons heavier are left out."], "caution": "The crystal's structure or ground state is in some doubt; see the notes after the results.", "values": {"plasma_frequency_eV": 1.75, "rms_fermi_velocity_1e5_m_per_s": 3.25, "resistivity_times_mean_free_path_1e-16_ohm_m2": 67.1, "lowest_plasma_frequency_eV": 1.42, "highest_plasma_frequency_eV": 1.9, "resistivity_times_mean_free_path_along_best_axis_1e-16_ohm_m2": 62.9, "resistivity_times_mean_free_path_along_worst_axis_1e-16_ohm_m2": 77.4}, "structure": {"cell": {"a": 4.859, "c": 7.588}, "sites": [["Th", "2b", 0, 0, 0.25], ["Hg", "4f", "1/3", "2/3", 0.044]], "relaxed_in": "r²SCAN", "starting_structure": "a measured one from the Crystallography Open Database"}, "ground_state": {"method": "r²SCAN", "program": "dft", "energy_above_hull_meV_per_atom": 0, "magnetic_order": "none"}, "notes_on_the_results": {"notes": ["The plasma frequency is 1.90 eV in the ab plane and 1.42 along c, with a root mean square of 1.75. On their own k-mesh, these sums have 0.29 states per eV and atom at the Fermi level.", "The resistivity times λ is 62.9 × 10⁻¹⁶ Ω m² in the ab plane and 77.4 along c, with a harmonic mean of 67.1.", "The remaining notes are on the crystal's structure and ground state.", "Only estimates put some other structures of this formula higher, so one may still be lower. They rest on stored DFT results in the DFT code's r²SCAN."]}, "run_times": {"this_property": ["r²SCAN single point with band energies, 2 runs (6 atoms, 384 k-points): 12 s (bands at 56 k-points) and 16 s (bands at 120 k-points) on 4 vCPUs (AMD EPYC).", "r²SCAN single point with band energies, 10 runs (6 atoms, 384 k-points): from 10 s (bands at 280 k-points) to 42 s (bands at 2,439 k-points) on 16 vCPUs (AMD EPYC), summing to 3.1 min.", "BoltzTraP2, band interpolation and Boltzmann transport, 5 runs (6 atoms, 4 bands): from 3 s (56 irreducible k-points) to 30 s (1,820 irreducible k-points) on 4 vCPUs (AMD EPYC), summing to 49 s.", "BoltzTraP2, band interpolation and Boltzmann transport (6 atoms, 4 bands, 4,878 irreducible k-points): 2.1 min on 32 vCPUs (Intel Xeon).", "Together these used 2.0 vCPU-hours."]}}